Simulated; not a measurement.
{"formula": "Ca2GeO4", "space_group": "Pnma", "property": "point defect", "of": {"defect": "Ho on Ca's site", "site": ["Ca", "4c", 0.2204, 0.25, 0.4922]}, "method": {"name": "HSE06 supercell at one k-point, with the atoms relaxed from where r²SCAN left them after a search in PBEsol, and corrected for its size, with r²SCAN's changes of energy in a larger supercell of 280 atoms, with the 4f electrons of Ho held in the core, as many as Ho³⁺ has", "program": "VASP 6.6.1, with our DFT code for the band gap and the permittivities, and pydefect 0.10.1 for the correction", "known_error": "This sort of defect wasn't checked systematically, but donors' levels deeper than 0.1 eV were 0.3 eV from measured ones on average, and anion vacancies' 0.5 eV; any level at which the 4f shell of Ho gains or loses an electron is missing, and so is any charge that needs one; those tests had no larger supercell and no relaxation in the hybrid."}, "notes": ["The remaining notes are on the crystal's structure and ground state.", "The gap in r²SCAN is typically 20 to 30% too narrow, by our tests."], "caution": "Some of these results are doubtful; see the notes after them.", "values": {"host_band_gap_eV": 5.49, "stable_charges": null, "transition_levels": [{"charges": "+1/-1", "above_valence_band_eV": null, "below_conduction_band_eV": null}]}, "structure": {"cell": {"a": 11.388, "b": 6.778, "c": 5.238}, "sites": [["Ca", "4a", 0, 0, 0], ["Ca", "4c", 0.2204, 0.25, 0.4922], ["Ge", "4c", 0.4039, 0.25, 0.9303], ["O", "4c", 0.0461, 0.25, 0.7124], ["O", "4c", 0.4072, 0.25, 0.2634], ["O", "8d", 0.1637, 0.5438, 0.2837]], "relaxed_in": "r²SCAN", "starting_structure": "a measured one from the Crystallography Open Database"}, "ground_state": {"method": "r²SCAN", "program": "our DFT code", "energy_above_hull_meV_per_atom": 0, "magnetic_order": "none"}, "notes_on_the_results": {"notes": ["Charges from +1 to −1 were calculated, in a supercell of 112 atoms whose images lie 12.5 Å apart. There, at one mean-value k-point, away from Γ, VASP relaxed 31 defect structures with PBEsol, and then, with r²SCAN, the best at each charge that the defect held. A relaxation stops, often at its first step in the second functional, once it is predicted to gain under 4 meV more in the first or 8 meV in the second, and that gain is counted. One that runs out of steps may have up to 50 meV left. The size correction (after Kumagai and Oba) uses a static permittivity of 7.6 to 8.1 by axis. Each of two sites of Ca had its own search through the charges. The numbers here are for the site Ca2, on which the defect costs least in r²SCAN, to within 0.05 eV, at a charge of 0.", "VASP then relaxed the perfect cell and three of the defect's structures in HSE06, on the same lattice. The perfect cell's atoms moved by up to 0.01 Å, which gained 0.04 eV, and the defect's structures were given the same moves beforehand. The valence-band top is the perfect cell's highest level, moved by r²SCAN's step from its k-point to the true top. The gap of 5.49 eV is HSE06's by our DFT code on r²SCAN's structure, plus the 0.03 eV by which relaxing widened it at the cell's k-point.", "With r²SCAN, VASP also relaxed the states that are stable or nearly so in a larger supercell, of 280 atoms whose images lie 16.9 Å apart, and corrected them likewise. That changed their energies by 0.00 eV at +1, +0.02 eV at 0 and +0.07 eV at −1. HSE06 wasn't run in that cell, and its energies at those charges are given the same changes.", "As the Fermi level rises through the gap, the defect's charge seems to go from +1 to −1. (+1/−1) isn't settled: at a charge of 0, the study in r²SCAN, with self-interaction taken out, traps its electron, and the hybrid binds it less than that study does, and by under 0.6 eV if at all, starting from a structure from that study. Whatever that state's energy, the charges +1 and −1 cross 5.31 eV above the valence-band top and 0.18 eV below the conduction-band bottom, so the donor level is at least that deep. The charge of −1 may not be stable at all, since the state at a charge of 0 may lie lower.", "Counting from the valence-band top, the study from r²SCAN's energies, in HSE06's gap of 5.46 eV on r²SCAN's structure, has (+1/0) at 4.76 eV. That study's energy at a charge of 0 isn't plain r²SCAN's, whose self-interaction tends to spread a carrier. The trapped electron's energy is taken from its orbital, as calculated in the same structure without that carrier. Not all of that study's levels are settled.", "At a charge of +1, it has 6 O at 2.21 to 2.33 Å, where Ca had 6 O at 2.30 to 2.46 Å. At a charge of −1, it has 6 O at 2.21 to 2.38 Å, where Ca had 6 O at 2.30 to 2.46 Å.", "The defect's own relaxation in HSE06 gained 0.01 eV at +1 and 0.02 eV at −1. With self-interaction taken out, the study in r²SCAN traps an electron 0.70 eV from the conduction-band bottom, at a charge of 0. Methods can differ by half an eV or more on such a carrier, even on one structure.", "The 4f electrons of Ho are held in the core, so any band edge, level or trapping that they would bring is left out. At a charge of −1 the extra electrons spread widely from each of the search's usual starting structures that settled in PBEsol, whose conduction band lies too low. So four distorted starting structures were relaxed again at a k-point where that band lies 0.62 eV higher. The lowest structure that kept those electrons localised was relaxed in r²SCAN at the usual k-point, and kept them there too.", "The levels on the other site are only for information, and are from r²SCAN's energies in the first supercell, counted from HSE06's valence-band top. On Ca1 it costs 0.35 eV more in mid-gap, and has (+1/0) at 4.54 eV; (0/−1) unsettled at 4.96 eV.", "These further numbers aren't settled. A state at a charge of 0 isn't counted, since a carrier is bound less than in r²SCAN with its self-interaction taken out. If it is counted, then by HSE06's own states, at +1, 0 and −1, (+1/0) lies 0.04 eV inside the conduction band.", "This Ho has its usual valence at a charge of +1, so at −1 the last electrons may be trapped on the host's atoms beside it. Only the nearest neighbours are listed, so longer bonds may be left out. An element's sites are numbered in the order in which the structure lists them.", "No starting structure put a second electron into the first one's distortion, so a state with two may lie lower than any here, which would deepen its level or add one.", "HSE06 often makes so wide a gap too narrow, by a few tenths of an eV or, in the widest, by over 2 eV, so levels may lie further from one edge or both than is given, and one just inside the true gap may be missed.", "The remaining notes are on the crystal's structure and ground state.", "Learned potentials relaxed some other structures of this formula and put them higher, and DFT didn't calculate them, so one may still be lower."]}, "run_times": {"this_property": ["Our DFT code, r²SCAN single point (28 atoms, 24 k-points): 15 s on 4 vCPUs (AMD EPYC).", "Our DFT code, HSE06 single point with band energies (28 atoms, 18 k-points, bands at 6 k-points): 3.6 min on 16 vCPUs (AMD EPYC).", "Our DFT code, r²SCAN single point with band energies (28 atoms, 64 k-points, bands at 4 k-points): 23 s on 16 vCPUs (AMD EPYC).", "Our DFT code, r²SCAN DFPT Γ-point phonons, permittivity and Born charges with their ground state (28 atoms, 24 k-points, further k-points of its own for the field's response): 71 s on 16 vCPUs (AMD EPYC).", "pydefect, finite-size charge corrections, 48 runs: 2 to 4 s each on 4 vCPUs, summing to 2.2 min.", "Its runs, timed or not, include those on the perfect crystal, and the semilocal search for the defect's structures."]}}